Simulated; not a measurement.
{"kind": "a ferroelectric domain wall in a random alloy", "material": "Al₀.₄₁₇Ga₀.₅₈₃N", "phase": "wurtzite (P6₃mc), whose non-polar parent has flat hexagonal layers. That phase is assumed, and needn't be the stable one, nor switch in practice", "condition": "on its own relaxed lattice", "wall": "180° wall on (21-30), an IDB* with a kink every 2½ cells, whose step moves those kinks", "method": "Plane-wave PAW DFT at 0 K, with no applied field and no zero-point energy, in the DFT code, whose builds are named with the runs below. The main method is r²SCAN+rVV10, on whose forces the structures were relaxed. The periodic cell has 216 sites and two walls, and is 28 Å long. It holds one random arrangement (number 2), with the guests spread evenly over the planes, and its lattice is the single domain's, relaxed in the host's shape. The wall's energy is the mean of four walls, from two cells in which the domains have changed places, so that the alloy's local preference for either domain cancels. One wall was then put at four places, 1.0 Å apart, which climbing elastic bands join. The learned potential PET-MAD proposed starts and steps. It relaxed 6 shaken copies of each single domain, 11 of each place of the wall and several starting paths for each band, and DFT tried the lowest. A copy of a single domain in which a row had reversed wasn't counted, though in a rich alloy one can be lower. The values in r²SCAN, PBEsol, LDA and HSE06 are single points on the main method's structures, stretched as each one's lattice of the pure host is, which tend to agree better than separate relaxations would. In a rich alloy the pure host's stretch leaves the other methods under stress. The DFT code's energies are on a shifted 2×2×1 k-mesh, at a cutoff of 540 eV (510 in HSE06). Its search for lower electronic states was on for each of those points, which were closed shells, without spin. Each step reverses only two columns, so its barrier goes by the few cations in those, and no mean is given.", "numerical_checks": "One arrangement in a small cell is only a sample. Along one series of AlScN the wall's energy strayed from a smooth trend by up to about 20%. Barriers hold only for the cell that is named, since in AlN eight lone defects' effects on one changed by 100% of their mean size, on average, in a cell of twice the area.", "series": ["The 180° wall on (21-30), an IDB* with a kink every 2½ cells, whose step moves those kinks, in AlN alloyed with Ga, in arrangement 2, changing the share of its Al that is replaced", "The 180° wall on (21-30), an IDB* with a kink every 2½ cells, whose step moves those kinks, in AlN with about 58% of its Al replaced, in arrangement 2, changing the guests"], "lab_check": "No measured barrier or binding energy was found, nor any directly measured wall energy, so those are unchecked. The main method met five of six marks on walls' structure and gap, which were set beforehand. At GaN's (10-10) wall one domain's Ga layers lie 7.5 pm along c from the other's N layers, against a measured 8 ± 1 (7% less), and the wall expands by 4.7 pm, against 0 ± 4, which is the miss (1.7% of the planes' spacing; Labat et al., doi:10.1021/acsnano.5b03857). That plane is lower than (11-20), as is seen. The gap there is unchanged within 0.4%, where luminescence suggests a fall of 0.55% (arXiv:1607.04036). That met its mark only barely, so small changes of a gap shouldn't be trusted. In GaN with 31% Sc, the steps between facing columns are 2% larger for the metals, and 15% smaller for N, than those imaged in a film that its authors modelled at that share (arXiv:2312.08645).", "wall_energy_mJ_per_m2": {"r²SCAN+rVV10": 352, "r²SCAN": 335, "PBEsol": 335, "LDA": 357, "HSE06": 331}, "agreement": "The methods agree on the sign of the wall's energy, and span 7% of the largest value.", "frame": "The wall lies in the xy plane, with the domain A above it and B below, and a step moves it upwards, so that B grows. From the non-polar parent, A's cations are shifted against its anions towards +x, and B's towards −x, and at a 90° wall both towards +z as well. A row is a line of atoms along x.", "steps": [{"band": 1, "cations_in_the_rows_that_reverse": {"Ga": 2, "Al": 2}, "barrier_upwards_and_downwards_eV": {"r²SCAN+rVV10": [1.102, 1.112], "r²SCAN": [1.102, 1.113], "PBEsol": [1.027, 1.038], "LDA": [1.066, 1.077], "HSE06": [1.094, 1.108]}}, {"band": 2, "cations_in_the_rows_that_reverse": {"Ga": 3, "Al": 1}, "barrier_upwards_and_downwards_eV": {"r²SCAN+rVV10": [1.113, 1.113], "r²SCAN": [1.115, 1.115], "PBEsol": [1.034, 1.032], "LDA": [1.077, 1.073], "HSE06": [1.113, 1.116]}}, {"band": 3, "cations_in_the_rows_that_reverse": {"Al": 2, "Ga": 2}, "barrier_upwards_and_downwards_eV": {"r²SCAN+rVV10": [1.135, 1.124], "r²SCAN": [1.136, 1.125], "PBEsol": [1.057, 1.043], "LDA": [1.093, 1.084], "HSE06": [1.131, 1.122]}}], "in_r²SCAN+rVV10": {"lattice_Å": {"a": 3.145, "c": 5.099}, "shift_between_the_domains_as_a_share_of_the_pure_host's": 1.057, "wall's_area_in_the_cell_Å2": 84.8, "pure_host's_wall_energy_mJ_per_m2": 292, "bonds_and_charges": {"about": "An ion's neighbours are the counter-ions within 1.27 times the mean of its three shortest bonds.", "in_a_single_domain": {"Ga": {"ions_by_number_of_neighbours": {"4": 63}, "shortest_mean_longest_bond_Å": [1.927, 1.943, 1.973], "least_and_most_Bader_charge": [1.65, 1.67]}, "N": {"least_and_most_Bader_charge": [-2.49, -1.67]}, "Al": {"ions_by_number_of_neighbours": {"4": 45}, "shortest_mean_longest_bond_Å": [1.878, 1.892, 1.91], "least_and_most_Bader_charge": [2.5, 2.5]}}, "within_2.9_Å_of_the_walls": {"Ga": {"ions_by_number_of_neighbours": {"4": 28}, "shortest_mean_longest_bond_Å": [1.896, 1.936, 1.989], "least_and_most_Bader_charge": [1.66, 1.69]}, "N": {"least_and_most_Bader_charge": [-2.5, -1.68]}, "Al": {"ions_by_number_of_neighbours": {"4": 20}, "shortest_mean_longest_bond_Å": [1.851, 1.887, 1.922], "least_and_most_Bader_charge": [2.5, 2.5]}}}}, "gap_on_the_k-mesh,_which_misses_Γ,_in_a_single_domain_and_with_the_walls_eV": {"r²SCAN+rVV10": [4.16, 4.15], "HSE06": [5.03, 5.01]}, "structure_in_r²SCAN+rVV10": {"about": "The atoms within 2.9 Å of the plane where the domains were joined, in Å.", "cell": [[10.198, 0.0, 0.0], [0.0, 8.32, 0.0], [0.002, 2.972, 27.884]], "atoms": ["Ga -0.465 2.376 -2.769", "N 2.727 2.365 -2.817", "Ga 4.675 2.380 -2.765", "N 7.782 2.381 -2.762", "Ga 2.099 4.158 -2.438", "N 0.160 4.184 -2.453", "Al 7.208 4.155 -2.408", "N 5.316 4.169 -2.394", "Al -0.474 7.725 -1.716", "N 2.751 7.722 -1.750", "Ga 4.682 7.717 -1.736", "N 7.830 7.721 -1.722", "Ga 2.124 1.177 -1.435", "N 0.139 1.145 -1.425", "Al 7.235 1.169 -1.424", "N 5.326 1.168 -1.430", "Ga -0.438 4.802 -0.732", "N 2.769 4.782 -0.751", "Al 4.682 4.784 -0.741", "N 7.776 4.760 -0.726", "Ga 2.123 6.532 -0.384", "N 0.137 6.583 -0.364", "Al 7.222 6.509 -0.395", "N 5.312 6.492 -0.400", "Ga 0.238 1.790 0.407", "N 2.222 1.752 0.415", "Ga 5.368 1.796 0.397", "N 7.357 1.806 0.353", "Ga 2.806 3.536 0.734", "N -0.368 3.562 0.762", "Al 7.919 3.543 0.711", "N 4.782 3.578 0.693", "Al 0.264 7.135 1.435", "N 2.178 7.180 1.449", "Ga 5.364 7.138 1.427", "N 7.349 7.089 1.399", "Al 2.829 0.583 1.745", "N -0.342 0.547 1.754", "Ga 7.925 0.575 1.725", "N 4.724 0.603 1.773", "Al 0.260 4.174 2.413", "N 2.146 4.168 2.426", "Ga 5.408 4.159 2.408", "N 7.345 4.189 2.380", "Ga 2.812 5.950 2.787", "N -0.354 5.930 2.736", "Al 7.944 5.941 2.750", "N 4.747 5.929 2.780"]}, "run_times": ["r²SCAN+rVV10 relaxation of the unit cell, with starts or steps proposed by the learned potential PET-MAD, and its Berry phases (4 atoms): 26 s on 8 vCPUs (AMD EPYC).", "r²SCAN+rVV10 relaxations and elastic bands of a clean wall in the DFT code, with starts or steps proposed by the learned potential PET-MAD (108 atoms): 710 s on 8 vCPUs (AMD EPYC).", "r²SCAN+rVV10 single points, with a search for lower electronic states (108 atoms): 142 s on 8 vCPUs (AMD EPYC).", "r²SCAN+rVV10 relaxations of the alloy's two single domains, in the DFT code, with starts or steps proposed by the learned potential PET-MAD (216 atoms): 352 s on 16 vCPUs (AMD EPYC).", "r²SCAN+rVV10 relaxations of the alloy with the wall at one place, in the DFT code, with starts or steps proposed by the learned potential PET-MAD, 5 runs (216 atoms): 308 to 489 s each on 16 vCPUs (AMD EPYC).", "r²SCAN+rVV10 elastic bands of one step of the wall, in the DFT code, with starts or steps proposed by the learned potential PET-MAD, 3 runs (216 atoms): 948 to 1,251 s each on 16 vCPUs (AMD EPYC, Intel Xeon).", "r²SCAN+rVV10 single points, with a search for lower electronic states (216 atoms): 669 s on 16 vCPUs (AMD EPYC).", "r²SCAN relaxation of the unit cell, with starts or steps proposed by the learned potential PET-MAD, and its Berry phases (4 atoms): 22 s on 8 vCPUs (AMD EPYC).", "r²SCAN single points, with a search for lower electronic states (216 atoms): 564 s on 16 vCPUs (AMD EPYC).", "PBEsol relaxation of the unit cell, with starts or steps proposed by the learned potential PET-MAD, and its Berry phases (4 atoms): 20 s on 8 vCPUs (AMD EPYC).", "PBEsol single points, with a search for lower electronic states (216 atoms): 469 s on 16 vCPUs (AMD EPYC).", "LDA relaxation of the unit cell, with starts or steps proposed by the learned potential PET-MAD, and its Berry phases (4 atoms): 17 s on 8 vCPUs (AMD EPYC).", "LDA single points, with a search for lower electronic states (216 atoms): 420 s on 16 vCPUs (AMD EPYC).", "HSE06 relaxation of the unit cell, with starts or steps proposed by the learned potential PET-MAD (4 atoms): 19 s on 8 vCPUs (AMD EPYC).", "HSE06 single points, with a search for lower electronic states (216 atoms): 164 s on one H200."]}